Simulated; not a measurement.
{"material": "amorphous Si₈₃La₁₀Al₇ oxynitride with 62% N", "nominal_atomic_percent": {"Al": 2.84, "La": 4.06, "N": 36.82, "O": 22.56, "Si": 33.71}, "how_its_cells_were_made": "The learned potential PET-MAD-S 1.6 cooled 6 melts of about 100 atoms (starting temperature 3700 to 4100 K) at 80 to 90 K/ps, with its pressure corrected to DFT's, to 45% of their starting temperature, and then to 300 K in a few ps. VASP, in r²SCAN+rVV10 without spin, then relaxed each glass's atoms and volume at 0 K. Springs kept the hot anions from pairing. So fast a quench leaves more disorder than a real glass has, and the composition may really crystallise or unmix.", "cells": 6, "density": {"method": "The volume that VASP's r²SCAN+rVV10 gave after the learned potential's quench.", "known_error": "It was 4% from the measured density (root mean square) in 45 oxide glasses and dense films.", "g_per_cm3": 3.38}, "thermal_conductivity": {"method": "Calculated by the harmonic theory of Allen and Feldman, in r²SCAN+rVV10 without spin, by our plane-wave PAW DFT code. That relaxed each cell's atoms again at its volume, to 0.003 eV/Å, and found its force constants by perturbation theory, at 500 eV and Γ. They were interpolated to 4×4×4 wavevectors, with the long-ranged forces of the Born charges. A mode's diffusivity sums its couplings to the others by the heat flux, and we gave that sum's delta function a Gaussian's standard deviation of 1.6 to 1.7 meV, which is four spacings of the lower half of the modes. The modes have Bose–Einstein statistics, and the structure is frozen at every temperature. Anharmonicity, the long free paths of sound waves, any electrons' heat and a film's interfaces are left out.", "known_error": "It usually reads low, and it failed its check on films. For about 55 bulk oxide glasses at room temperature, it gave a median 0.8 of the measured value, and 0.65 to 1.1 for eight in ten. About a quarter of those were measured as diffusivities, which we multiplied by our own heat capacities. For 19 oxide and nitride films the median was 0.8 too, but that range was 0.5 to 1.6, and it predicted the changes between one laboratory's films no better than assuming none. In–Zn and In–Ga–Zn oxides read 0.45 to 0.75, and no oxide of Hf or Zr could be checked. Other temperatures are nearly unchecked, and the cold values can be much lower still, as Si₃N₄'s was at 100 K.", "numerical_tests": "In tests on three to fourteen oxide cells each, other k-points, a higher cutoff or HSE06 moved the value at 300 K by under 2%. Twice the atoms moved Al₂O₃'s by 2%, and SiO₂'s by −1 ± 8%. VASP's force constants, with our own sum, agreed within 3% in two cells.", "at_300_k_w_per_m_k": 1.04, "its_standard_error_over_the_cells": 0.02, "by_cell_at_300_k_w_per_m_k": {"1": 1.03, "2": 0.956, "3": 1.12, "4": 1.05, "5": 1.08, "6": 1.0}, "thermal_diffusivity_at_300_k_mm2_per_s": 0.515, "by_temperature_w_per_m_k": {"100 K": 0.393, "150 K": 0.626, "200 K": 0.804, "250 K": 0.938, "300 K": 1.04, "400 K": 1.18, "500 K": 1.26, "600 K": 1.32}}, "minimum_thermal_conductivity": {"method": "Cahill and Pohl's formula, for comparison, with the speeds of sound from Voigt's averages of VASP's r²SCAN+rVV10 elastic constants. For those a learned potential proposed how the ions follow a strain.", "known_error": "For about 75 oxides and nitrides, the value at 300 K was a median 1.0 times the measured one, and 0.7 to 1.6 for eight in ten. Such cells' Young's moduli average about a fifth under the measured ones, so the speeds are probably a tenth low.", "longitudinal_and_transverse_speeds_km_per_s": [7.72, 4.4], "at_300_k_w_per_m_k": 1.3, "at_high_temperature_w_per_m_k": 1.7}, "thermodynamics": {"method": "Our harmonic sums over the same r²SCAN+rVV10 modes of our DFT code, at constant volume.", "known_error": "They weren't checked against measurements. They leave out anharmonicity, expansion, the glass transition and the configurational entropy.", "heat_capacity_j_per_g_k": {"100 K": 0.177, "150 K": 0.303, "200 K": 0.417, "250 K": 0.515, "300 K": 0.597, "400 K": 0.72, "500 K": 0.801, "600 K": 0.854}, "vibrational_entropy_at_300_k_j_per_k_and_mole_of_atoms": 12.4, "zero_point_energy_mev_per_atom": 103.0}, "vibrations": {"method": "Our sums over the same harmonic r²SCAN+rVV10 modes and Allen–Feldman diffusivities of our DFT code, with the cells pooled. A participation ratio is 1 where all atoms share a mode's energy equally.", "known_error": "They weren't checked against measurements. In four cells of various glasses, VASP's wavenumbers agreed within about 5 cm⁻¹ (root mean square). So small a cell describes the lowest band poorly, and overstates a localised mode's participation ratio.", "columns": ["per cent of the modes", "their mean diffusivity in mm²/s", "per cent of the conductivity at 300 K", "their mean participation ratio at Γ", "per cent of the infrared intensity at Γ, by the Born charges of every cell"], "by_wavenumber_per_cm": {"0 to 100": [3.5, 0.769, 8.8, 0.06, 0.4], "100 to 200": [9.4, 0.67, 19.8, 0.36, 1.2], "200 to 300": [12.0, 0.647, 22.6, 0.47, 1.8], "300 to 400": [13.3, 0.576, 20.1, 0.48, 3.9], "400 to 500": [11.8, 0.468, 12.7, 0.46, 7.5], "500 to 600": [8.4, 0.386, 6.2, 0.39, 7.2], "600 to 700": [8.0, 0.301, 3.8, 0.34, 7.1], "700 to 800": [7.6, 0.214, 2.0, 0.29, 12.9], "800 to 900": [7.8, 0.205, 1.6, 0.22, 20.8], "900 to 1000": [7.6, 0.225, 1.3, 0.19, 19.4], "1000 to 1100": [6.2, 0.252, 0.9, 0.17, 11.8], "1100 to 1200": [3.8, 0.188, 0.3, 0.09, 4.8], "1200 to 1300": [0.5, 0.072, 0.0, 0.03, 1.0], "1300 to 1400": [0.1, 0.029, 0.0, 0.02, 0.2]}}, "dielectric_response": {"method": "Perturbation theory in r²SCAN+rVV10 by our DFT code, on a shifted 2×2×2 mesh, with the ions' part from the harmonic modes at Γ. One soft mode can dominate that part in a cell, so these are medians over every cell.", "known_error": "These weren't themselves checked against measurements. In 356 oxide cells both constants were a median 2% above those of a method in VASP, whose static constant erred by about 25% against measured oxides. That one was 1.6 to 1.8 times too high for five of nine films with much La or Zr, and only 0.4 to 0.6 of the four highest measured constants, those of Nb₂O₅, SrTa₂O₆, LaLuO₃ and a bismuth borate.", "electronic_dielectric_constant": 3.66, "static_dielectric_constant": 9.26, "mean_born_charges_e": {"Al": 2.76, "La": 3.96, "N": -2.38, "O": -2.0, "Si": 3.23}}, "run_times": ["r²SCAN+rVV10 relaxation, perturbation theory with a field and Allen–Feldman sums in our DFT code, 6 runs (96 to 101 atoms): 351 to 473 s each on 16 vCPUs (AMD EPYC)."]}